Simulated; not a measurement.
{"title": "Electromigration: the electrons' wind on Al as it jumps into a vacancy of ScAl", "method": "Plane-wave PAW DFT, at 570 eV with a Fermi–Dirac smearing of 0.1 eV and no spin–orbit coupling, in a cell of 108 sites at the cold lattice. r²SCAN relaxed this named jump's ends, from shaken starts, and its path, by a nudged elastic band of five images that also tried three routes to the side, and searched its start and top for lower electronic states. Other routes through the crystal weren't searched here. On a spline through that band, and with no further relaxation, 15 images (half of them by symmetry) gave self-consistent Hamiltonians on 4×4×4 k-points, which the program projected on s, p and d orbitals on 2×2×2. The highest energy is that of a parabola through the top three. The wind is from our own script, and not from that program. It sets each Hamiltonian into the infinite crystal, solves for the scattered waves at the Fermi level (broadened by 0.06 eV) to all orders, fills them as a current would with one relaxation time for all, and sums their work on the atom and its yielding neighbours. Between images it interpolates the Hamiltonians by a cubic, and takes more points of that wherever the force peaks. PBEsol, RPBE and LAK take the same path, scaled to each one's own volume of the crystal, and start from the same spin state. This is a jump in the bulk, whereas atoms in a thin line mostly move along its boundaries and faces. LAK's energies aren't given.", "our tests": "From cells of 64 sites to ones of 108 or 125, r²SCAN's K changed by 1 to 11% for the own atoms of Al, Cu and Mo, by 9 µΩ·cm (over half of a value near zero) for Rh's, and by 40% for Ni in NiAl. From about 100 sites to twice as many, it changed by 7% for that jump and by 4% for one of Al in CuAl2. Twice as many images changed it by 2% or less for Mn in Cu and Nb in Al3Nb, by 3 and 12 µΩ·cm (17% and nearly all, of values near zero) for Ir in IrAl and Rh in RhSi, and by 6 to 48% for Co in Cu, Rh, Ir, W and Co2Si, whose electronic state seems to switch on the way. A band of 11 images changed it by at most 5% in five crooked jumps, and twice the broadening raised Mo's by 11%. On unrelaxed jumps in PBEsol, a rough second route through the program's own linear response gave the force at the top within about 15% in Cu and Al and 35% in Mo. The single relaxation time is untested, and matters most where electrons and holes nearly cancel.", "lab check": "This method missed its lab check. Against 14 firmly measured effective charges times resistivities, nearly all in noble or simple metals, the main method had the wrong sign in 1 (sodium, whose cold cell distorted), and erred by a factor of 1.7 on average, with a wrong sign counted as tenfold. Against 14 less certain ones it had the wrong sign in 4, and the factor was 3.3. In transition metals its sign was wrong in 3 of 4. Most measurements include the direct force, and laboratories differ severalfold. We found none for Ru, Mo, Rh, Ir, W or a compound.", "host": {"formula": "ScAl", "structure": "CsCl type", "space group": "Pm-3m (221)", "a, b and c in r²SCAN, Å": [3.371, 3.371, 3.371]}, "jump": {"sites": "from the Al site to another", "length, Å": 3.37, "in units of a, b and c": [1.0, 0.0, 0.0], "its path, in r²SCAN": "With its copies this jump leads through the whole crystal."}, "result": {"about": "K is the current's work over the whole jump, divided by the jump's length, the charge e and the current density. It's negative where the atom is pushed along the electrons' flow, towards the anode, and K over the metal's resistivity is the wind's part of this jump's effective charge Z*. The field's direct force isn't in it. An element's measured Z* combines all the jumps that carry it through the crystal, and a solute's also has the flow of vacancies around it.", "the wind's coefficient K, in µΩ·cm, for a current along the jump": {"r²SCAN": 149, "PBEsol": 148, "RPBE": 109, "LAK": 141}, "K with the Fermi level 0.05 eV lower and higher, in r²SCAN": [194, 110], "direction": "As calculated, with the current along the jump, the wind pushes it against the electrons' flow in each method, and their range is 29% of their mean. K's real sign may be the opposite, since this method often had the wrong sign against the few, uncertain measurements in transition metals. This record's doubts may reach the sign too.", "the size of its mean force at 10 MA/cm², in r²SCAN, eV/µm": 0.15, "the highest energy over the start, with no current, eV": {"r²SCAN": 2.73, "PBEsol": 2.57, "RPBE": 2.38}, "rates": {"about": "The common logarithm of (kT/h) exp(−E/kT), per second, for this jump once the vacancy is there, with the highest energy as E. The prefactor is assumed, so it may be a power of ten or two off. In our tests, larger cells changed such barriers by up to 7%, or by up to about 2.5 powers of ten at 105 °C.", "105 °C": {"r²SCAN": -23.5, "PBEsol": -21.4, "RPBE": -18.8}, "400 °C": {"r²SCAN": -7.3, "PBEsol": -6.1, "RPBE": -4.7}}}, "along the path, in r²SCAN": {"the atom's progress along the jump at each image, Å": [-0.01, 0.05, 0.15, 0.36, 0.65, 0.99, 1.34, 1.68, 2.03, 2.38, 2.71, 3.01, 3.22, 3.32, 3.38], "energy at each image, eV": [0.0, 0.05, 0.18, 0.47, 1.07, 1.86, 2.5, 2.74, 2.5, 1.86, 1.07, 0.47, 0.18, 0.05, 0.0], "K in each stretch between images, µΩ·cm (none where the atom advances under 0.08 Å, though the work there counts in the whole)": [null, 322, 149, 107, 125, 134, 97, 96, 134, 126, 107, 146, 319, null], "its nearest atoms in r²SCAN, Å": {"at the start": ["4 Sc at 2.89", "4 Sc at 2.92", "4 Al at 3.35", "1 Al at 3.36"], "at the top": ["4 Sc at 2.65"]}, "the whole defect's resistivity, µΩ·cm per at.%": {"by our script, with Ziman's formula, along the jump": {"at the start": 16.5, "at the middle image": 25.2}, "at the start, as a mean over directions": {"by that formula": 16.6, "by the program's own solver, in r²SCAN": 11.0}}}, "doubts": ["Some of these results are doubtful; see the notes after them."], "series": ["The electrons' wind on the host atoms in conductors for wiring"], "structures, in r²SCAN": {"crystal": {"primitive vectors, Å": [[3.3712, 0.0, 0.0], [0.0, 3.3712, 0.0], [0.0, 0.0, 3.3712]], "atoms, Å": ["Sc 1.6856 1.6856 1.6856", "Al 0 0 0"], "supercell, in primitive vectors": [[3, 0, 3], [0, 3, 3], [0, -3, 3]]}, "the jump's two sites, Å": [[0.0, 0.0, 0.0], [3.3712, 0.0, 0.0]], "the atom and its nearest at the start, from its first site": ["Al -0.007 -0.001 -0.002", "Sc 1.756 1.617 -1.617", "Sc 1.756 -1.618 -1.619", "Sc 1.756 -1.617 1.615", "Sc 1.754 1.617 1.617", "Sc -1.686 -1.687 -1.689", "Sc -1.684 -1.688 1.687", "Sc -1.686 1.688 -1.689", "Sc -1.683 1.687 1.687", "Al 0.019 0.001 -3.352", "Al 0.02 -3.351 -0.002", "Al 0.019 3.352 -0.001", "Al 0.02 -0.002 3.352", "Al -3.37 0 0", "Al 0.027 -3.344 -3.344", "Al 0.028 3.344 -3.344", "Al 0.029 -3.344 3.344", "Al 0.029 3.344 3.345"], "the atom and its nearest at the top, from its first site": ["Al 1.686 0 0", "Sc 1.685 1.869 1.874", "Sc 1.685 1.869 -1.875", "Sc 1.686 -1.869 -1.874", "Sc 1.686 -1.868 1.874", "Al 3.28 3.437 0", "Al 0.091 3.437 0", "Al 0.091 -3.437 0", "Al 3.281 -3.437 0", "Al 0.082 0 3.441", "Al 0.083 0 -3.441", "Al 3.289 0 3.441", "Al 3.289 0 -3.441", "Sc 4.899 1.618 -1.616", "Sc 4.899 1.618 1.616", "Sc -1.528 -1.618 1.616", "Sc -1.528 1.618 -1.616", "Sc -1.528 1.618 1.616", "Sc -1.528 -1.618 -1.616", "Sc 4.9 -1.618 -1.616", "Sc 4.899 -1.618 1.616"]}, "notes_on_the_results": {"doubts": ["Our script's resistivity of the defect at rest is 51% above that of the program's own solver, so its models or its single relaxation time may not suit this case.", "Even the cell's outer half moves by 0.09 Å (rms), so the strain fills the cell. The host may have distorted as a whole, and then neither K nor the energies are a lone jump's."]}, "run_times": ["r²SCAN relaxation of the perfect crystal (2 atoms): 9 s on 8 vCPUs (AMD EPYC).", "r²SCAN relaxations and nudged elastic band in the DFT code (107 atoms): 3,932 s on 16 vCPUs (Intel Xeon).", "r²SCAN single points along a jump, with their models in local orbitals, in the DFT code (107 atoms): 1,082 s on 32 vCPUs (AMD EPYC).", "PBEsol stresses of the perfect crystal, for its volume, in the DFT code (2 atoms): 14 s on 8 vCPUs (AMD EPYC).", "PBEsol single points along a jump, with their models in local orbitals, in the DFT code (107 atoms): 880 s on 32 vCPUs (AMD EPYC).", "RPBE stresses of the perfect crystal, for its volume, in the DFT code (2 atoms): 13 s on 8 vCPUs (AMD EPYC).", "RPBE single points along a jump, with their models in local orbitals, in the DFT code (107 atoms): 1,540 s on 32 vCPUs (Intel Xeon).", "LAK stresses of the perfect crystal, for its volume, in the DFT code (2 atoms): 16 s on 8 vCPUs (AMD EPYC).", "LAK single points along a jump, with their models in local orbitals, in the DFT code (107 atoms): 1,820 s on 32 vCPUs (Intel Xeon).", "r²SCAN residual resistivity in the DFT code (107 atoms): 215 s on 16 vCPUs (Intel Xeon)."]}